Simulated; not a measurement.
{"formula": "C32H22Cd2N6O14", "space_group": "P-1", "property": "relaxed structure and formation energy", "method": {"name": "r²SCAN+rVV10", "program": "dft", "known_error": "On molecular and organic crystals with hydrogen in our tests, none with a Hubbard U, it put 14 formation energies 0.1 eV per atom below their measured enthalpies, and made volumes 5% too small, on average. Its competing phases and elements may have used any of our builds. Put on one zero, their energies agreed within 0.13 meV per atom in nine of ten, but about one magnetic run in fifty ended in another state."}, "notes": ["The hull is built from a list of measured and predicted phases of these elements, in the same method. Most of those were relaxed by a learned potential and then loosely by DFT, which in a few left the potential's cell as it was.", "The formation energy leaves out zero-point energy, which matters with so much hydrogen.", "An organic compound can lie far above the hull and still keep, since its bonds change only over high barriers.", "The groups are judged by their atoms' distances, and leave out bonds to metals.", "A label such as C1 counts that element's sites, in the structure's order.", "The formation energy is relative to hcp Cd, graphite, O₂ molecules, N₂ molecules and H₂ molecules.", "Our list of phases has no other structure of this formula, so none was compared.", "The gap in r²SCAN+rVV10 is typically 20 to 30% too narrow, by our tests."], "structure": {"cell": {"a": 8.391, "b": 10.138, "c": 10.331, "alpha": 108.31, "beta": 95.06, "gamma": 102.06}, "sites": [["Cd", "2i", 0.0283, 0.0919, 0.3726], ["C", "2i", 0.0467, 0.8085, 0.2785], ["C", "2i", 0.0663, 0.5623, 0.2795], ["C", "2i", 0.0849, 0.317, 0.2814], ["C", "2i", 0.0932, 0.6692, 0.2198], ["C", "2i", 0.1142, 0.4352, 0.2213], ["C", "2i", 0.1699, 0.6501, 0.1033], ["C", "2i", 0.1945, 0.4173, 0.1073], ["C", "2i", 0.2224, 0.526, 0.0513], ["C", "2i", 0.328, 0.0561, 0.8219], ["C", "2i", 0.3316, 0.8751, 0.6219], ["C", "2i", 0.3796, 0.5698, 0.5663], ["C", "2i", 0.4267, 0.4456, 0.5993], ["C", "2i", 0.4197, 0.2117, 0.4347], ["C", "2i", 0.4221, 0.02, 0.2092], ["C", "2i", 0.4918, 0.0689, 0.8709], ["C", "2i", 0.4952, 0.8801, 0.6637], ["O", "2i", 0.0243, 0.849, 0.4027], ["O", "2i", 0.0136, 0.3324, 0.3855], ["O", "2i", 0.0387, 0.8821, 0.2015], ["O", "2i", 0.1355, 0.2072, 0.2242], ["O", "2i", 0.2977, 0.153, 0.475], ["O", "2i", 0.3344, 0.6056, 0.8848], ["O", "2i", 0.3554, 0.3976, 0.8887], ["N", "2i", 0.2502, 0.9611, 0.6992], ["N", "2i", 0.31, 0.5084, 0.9333], ["N", "2i", 0.4856, 0.3539, 0.4839], ["H", "2i", 0.0087, 0.5771, 0.3715], ["H", "2i", 0.1871, 0.7315, 0.0554], ["H", "2i", 0.2336, 0.3199, 0.0644], ["H", "2i", 0.2549, 0.1221, 0.8808], ["H", "2i", 0.2625, 0.8, 0.5234], ["H", "2i", 0.2679, 0.5301, 0.4885], ["H", "2i", 0.3209, 0.3808, 0.6235], ["H", "2i", 0.2941, 0.0136, 0.1746], ["H", "2i", 0.3531, 0.6417, 0.66], ["H", "2i", 0.4503, 0.8526, 0.029], ["H", "2i", 0.4748, 0.5127, 0.3108]], "relaxed_in": "r²SCAN+rVV10", "before_relaxation": {"source": "a measured one from the Crystallography Open Database", "space_group": "P-1", "cell": {"a": 8.516, "b": 10.214, "c": 10.578, "alpha": 108.12, "beta": 93.2, "gamma": 101.66}, "sites": [["Cd", "2i", 0.0361, 0.1007, 0.3752], ["C", "2i", 0.0539, 0.8117, 0.2932], ["C", "2i", 0.0717, 0.5639, 0.282], ["C", "2i", 0.0888, 0.3184, 0.2795], ["C", "2i", 0.0981, 0.6732, 0.2274], ["C", "2i", 0.1171, 0.4379, 0.2211], ["C", "2i", 0.1713, 0.656, 0.1115], ["C", "2i", 0.1922, 0.4222, 0.1069], ["C", "2i", 0.2194, 0.532, 0.0549], ["C", "2i", 0.3093, 0.0469, 0.8112], ["C", "2i", 0.3243, 0.8702, 0.6208], ["C", "2i", 0.3772, 0.5668, 0.5652], ["C", "2i", 0.4246, 0.4432, 0.5952], ["C", "2i", 0.4269, 0.2152, 0.4327], ["C", "2i", 0.4444, 0.0273, 0.2181], ["C", "2i", 0.4672, 0.0599, 0.8585], ["C", "2i", 0.4827, 0.8752, 0.6612], ["O", "2i", 0.0176, 0.8406, 0.4089], ["O", "2i", 0.0229, 0.335, 0.3836], ["O", "2i", 0.0613, 0.8949, 0.2269], ["O", "2i", 0.1359, 0.2103, 0.221], ["O", "2i", 0.3027, 0.1567, 0.4681], ["O", "2i", 0.3295, 0.6129, 0.891], ["O", "2i", 0.343, 0.4042, 0.8853], ["N", "2i", 0.2374, 0.9537, 0.6934], ["N", "2i", 0.3017, 0.5152, 0.9348], ["N", "2i", 0.4881, 0.3548, 0.4817], ["H", "2i", 0.0232, 0.5754, 0.3602], ["H", "2i", 0.1877, 0.727, 0.0726], ["H", "2i", 0.2241, 0.3388, 0.0654], ["H", "2i", 0.2502, 0.1055, 0.8636], ["H", "2i", 0.2753, 0.8049, 0.5383], ["H", "2i", 0.2839, 0.5321, 0.497], ["H", "2i", 0.3308, 0.3859, 0.6162], ["H", "2i", 0.3372, 0.02, 0.1882], ["H", "2i", 0.3482, 0.6292, 0.6456], ["H", "2i", 0.4861, 0.8735, 0.0591], ["H", "2i", 0.494, 0.5211, 0.3268]]}}, "values": {"formation_energy_eV_per_atom": -0.308, "energy_above_hull_meV_per_atom": 298, "cohesive_energy_eV_per_atom": 5.17, "band_gap_eV": 2.32, "gap_is_direct": true, "least_direct_gap_eV": 2.32, "density_g_per_cm3": 1.94, "volume_Å3_per_atom": 10.59, "magnetic_order": "none", "covalent_groups_of_non_metals_per_formula_unit": {"C8H3NO6": 2, "C16H16N4O2": 1}, "dimensions_of_bonding": 2, "is_polar": false, "nearest_neighbours_Å": {"C–H": 1.08, "O–N": 1.23, "C–O": 1.25, "C–N": 1.33, "C–C": 1.38, "Cd–O": 2.28}, "neighbours": {"Cd": "6 O at 2.28 to 2.57 Å and 1 N at 2.28 Å", "C1 and C3": "2 O at 1.26 Å (123 to 124° apart) and 1 C at 1.50 Å", "C2, C6, C7, C14 and C15": "1 H at 1.08 to 1.09 Å and 2 C at 1.38 to 1.40 Å (C–C–C 118 to 120°)", "C4, C5 and C16": "3 C at 1.39 to 1.50 Å", "C8": "2 C at 1.38 and 1.39 Å and 1 N at 1.46 Å", "C9 and C10": "1 H at 1.08 Å, 1 N at 1.33 to 1.34 Å and 1 C at 1.39 Å (N–C–C 122 to 123°)", "C11 and C12": "2 H at 1.09 Å (108° apart), 1 N at 1.46 Å and 1 C at 1.52 Å (N–C–C 110 to 112°)", "C13": "1 O at 1.25 Å, 1 N at 1.34 Å and 1 C at 1.49 Å", "O1": "1 C at 1.26 Å and 2 Cd at 2.31 and 2.57 Å", "O2, O3, O4 and O5": "1 C at 1.25 to 1.26 Å and 1 Cd at 2.28 to 2.43 Å (C–O–Cd 88 to 127°)", "O6 and O7": "1 N at 1.23 Å", "N1": "2 C at 1.33 and 1.34 Å (119° apart) and 1 Cd at 2.28 Å", "N2": "2 O at 1.23 Å (124° apart) and 1 C at 1.46 Å", "N3": "3 C (1 at 1.34 and 2 at 1.46 Å)", "H1, H2, H3, H4, H5, H6, H7, H8, H9, H10 and H11": "1 C at 1.08 to 1.09 Å"}, "shortest_distances_of_other_pairs_Å": {"Cd–C": 2.7, "Cd–Cd": 3.68}, "lowest_mixture_of_other_formulas": [{"formula": "C", "share_of_atoms": 0.355}, {"formula": "NH4CH2O2N", "space_group": "Ibam", "share_of_atoms": 0.289, "formation_energy_eV_per_atom": -0.731, "structure_is_from": "the Materials Project"}, {"formula": "(NH4)2CO3·H2O", "space_group": "Pnma", "share_of_atoms": 0.224, "formation_energy_eV_per_atom": -0.855, "structure_is_from": "OQMD"}, {"formula": "CdCO3", "space_group": "R-3c", "share_of_atoms": 0.132, "formation_energy_eV_per_atom": -1.547, "structure_is_from": "the Materials Project"}], "energy_above_that_mixture_meV_per_atom": 298}, "measured": ["Measured at an unlisted temperature: a = 8.516 Å, b = 10.214 Å, c = 10.578 Å, α = 108.12°, β = 93.20° and γ = 101.66° (Wang et al., CrystEngComm, 2012; COD 7207020). The relaxed volume is 5.3% smaller. In the measured cell, the relaxed fractional coordinates put every atom but H within 0.30 Å of its measured place, and every H within 0.41 Å. A measured place of H is often rough, above all where it was found with X-rays, which hardly see H and put it too near the atom that it is bonded to."], "notes_on_the_results": {"notes": ["DFT reaches this structure both by itself and after a learned potential has taken the relaxation's first steps. No distortion of lower symmetry was looked for, except any that an order of spins or orbitals brings, so the crystal may be unstable against one.", "Its volume ends 5% smaller than in the measured structure from which it began. The calculation leaves out thermal and zero-point expansion.", "Through its 6 O, Cd shares an edge with 1 Cd. That count leaves out C and N.", "The strongest bonds, judged by their lengths, form layers, and the shortest contact between those is H–H at 2.34 Å. Between atoms other than H it is O–N at 3.01 Å.", "No moments survive from a start with parallel spins.", "The band gap is direct, at the zone-boundary point k = (0.5, −0.5, 0.5). The valence bands are as high at the zone-boundary point k = (0.5, −0.5, 0), to within 0.01 eV. Here k is in the reciprocal axes of the conventional cell."]}, "run_times": {"relaxation_and_ground_state": ["The learned potential PET-MAD, first guess at the structure, which DFT may not use (76 atoms): 49 s on 4 vCPUs (AMD EPYC).", "r²SCAN+rVV10 single point, 2 runs (76 atoms, 12 k-points, spin-polarised): 19 to 21 s each on 16 vCPUs (AMD EPYC).", "r²SCAN+rVV10 relaxation, 4 runs (76 atoms): from 29 s (8 k-points, 11 steps) to 42 s (12 k-points, 13 steps) on 16 vCPUs (AMD EPYC), summing to 2.3 min.", "r²SCAN+rVV10 single point with band energies, 3 runs (76 atoms, 18 k-points): from 16 s (bands at 15 k-points) to 47 s (bands at 89 k-points) on 16 vCPUs (AMD EPYC), summing to 99 s.", "Together these used 77 vCPU-minutes."]}}